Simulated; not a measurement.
{"property": "migration barrier of a dopant or an impurity", "host": "Nb", "host_structure": "bcc", "guest": "He", "defect": "interstitial He", "definition": "The highest point of the lowest path that was found on which the guest can travel without end in at least one direction, counted from the defect's lowest form (a form is a relaxed local minimum). As for diffusion in equilibrium, the path needn't pass through that form, though a guest that starts there has to get out of it first. The guest may take a host atom's site while that atom stays beside it (within 3.3 Å for the lowest form, unless the path has a lower one, and about 4.7 Å on the way). It leaves out the energy to form the defect, and any trapping at others.", "method": "Plane-wave PAW DFT in our DFT code, on the host's r²SCAN lattice, with the supercell fixed and all atoms free. Forms were relaxed from many starts and joined by climbing-image elastic bands, in r²SCAN at 420 eV, in 128 sites with 2×2×2 k-points. In all it took 19 relaxations and 13 bands in r²SCAN. r²SCAN's barrier is from single points on the deciding structures, at 520 eV with 4×4×4 k-points. It has no spin polarisation. There is no zero-point, thermal, spin–orbit or added dispersion term.", "known_errors": "r²SCAN missed 13 measured barriers of H, C, N and O in elemental metals by 0.18 eV on average (at worst 0.60 too high). No compound was checked. The search can miss a lower form or path. A second one, with other random starts and twice the effort, moved 3 of 97 barriers by over 0.1 eV. VASP, on the same structures, came within 0.02 eV of 18 r²SCAN barriers of closed-shell defects in hosts with a gap, on average, and 0.11 at worst.", "migration_barrier_eV": {"r2SCAN": 0.09}, "r2SCAN_barrier_is_for_travel": "in all three dimensions", "directions": {"about": "These are r²SCAN's as relaxed, and those by extent count from form A. Directions and planes are in the conventional cell, and stand for their equivalents, which together may span more dimensions than one path does. All but the lowest had a lighter search, and so are upper bounds.", "r2SCAN_barriers_by_extent_of_travel_eV": {"in all three dimensions": 0.09}}, "path": {"about": "Structures and energies here are r²SCAN's as relaxed, before the final single points, and energies count from form A. A letter stands for all of a form's copies by symmetry, and a hop may be taken either way. Up to five of the lowest forms are listed, with those on the path. Other atoms than those named may lie well off their sites.", "forms": {"A": {"r2SCAN_energy_eV": 0.0, "is": "He between the sites. Nearest to the guest are 4 Nb at 2.02 Å."}}, "hops": [{"hop": 1, "between": ["A", "A"], "largest_moves": "He by 1.2 Å", "r2SCAN_energies_along_it_eV": [0.0, 0.05, 0.09, 0.05, 0.0], "is_the_highest": true}], "a_sequence_of_hops_that_repeats": [1], "at_the_highest_saddle": "Nearest to the guest are 3 Nb at 1.94 to 1.96 Å."}, "r2SCAN_as_relaxed_by_sites_in_the_supercell_eV": {"128": 0.1}, "structures": {"about": "The cells are the host's r²SCAN ones. The atoms are those within 4.5 Å of the guest, in Å from it, as r²SCAN relaxed them. The saddle needn't lie beside the lowest form.", "space_group": "Im-3m (229)", "conventional_cell_ang": [[3.303, 0.0, 0.0], [0.0, 3.303, 0.0], [0.0, 0.0, 3.303]], "supercell_ang": [[0.0, 13.213, 0.0], [13.213, 0.0, 0.0], [0.0, 0.0, -13.213]], "lowest_form": ["He 0.00 0.00 0.00", "Nb 0.00 1.80 -0.91", "Nb 0.00 -1.80 -0.91", "Nb 1.80 0.00 0.92", "Nb -1.80 0.00 0.92", "Nb 1.67 0.00 -2.52", "Nb -1.67 0.00 -2.52", "Nb 0.00 1.67 2.52", "Nb 0.00 -1.67 2.52", "Nb 3.31 1.65 -0.82", "Nb 3.31 -1.65 -0.82", "Nb -3.32 1.65 -0.82", "Nb -3.32 -1.65 -0.82", "Nb 1.65 3.32 0.83", "Nb 1.65 -3.32 0.83", "Nb -1.65 3.31 0.83", "Nb -1.65 -3.32 0.83", "Nb 0.00 1.65 -4.15", "Nb 0.00 -1.65 -4.15", "Nb 1.65 0.00 4.16", "Nb -1.65 0.00 4.16", "Nb 1.65 3.33 -2.50", "Nb -1.66 3.33 -2.50", "Nb -1.66 -3.33 -2.50", "Nb 1.66 -3.33 -2.50", "Nb 3.33 1.66 2.51", "Nb 3.33 -1.66 2.51", "Nb -3.33 1.66 2.51", "Nb -3.33 -1.66 2.51"], "highest_saddle": ["He 0.00 0.00 0.00", "Nb 1.37 0.00 1.37", "Nb -0.50 1.83 -0.50", "Nb -0.50 -1.83 -0.50", "Nb -2.19 0.00 1.25", "Nb 1.25 0.00 -2.19", "Nb -2.14 0.00 -2.14", "Nb -0.45 1.65 2.87", "Nb 2.87 1.65 -0.45", "Nb -0.45 -1.66 2.87", "Nb 2.87 -1.66 -0.45", "Nb 1.21 3.31 1.21", "Nb 1.21 -3.31 1.21", "Nb 1.18 3.32 -2.11", "Nb -2.11 3.33 1.18", "Nb -2.11 -3.33 1.18", "Nb 1.18 -3.33 -2.11", "Nb -3.77 1.64 -0.46", "Nb -0.46 1.64 -3.77", "Nb -3.77 -1.65 -0.46", "Nb -0.46 -1.65 -3.77", "Nb 2.91 1.66 2.91", "Nb 2.91 -1.67 2.91", "Nb -2.13 3.33 -2.13", "Nb -2.13 -3.34 -2.13"]}, "warnings_in_any_run_including_those_set_aside": {"cutoff_below_recommended": "The cutoff of 520 eV is below the recommended 700 eV."}, "run_times": ["a stretch of the search, which is many r²SCAN relaxations and elastic bands, in our DFT code, 2 runs (129 atoms): 5,530 to 6,118 s each on 32 vCPUs (AMD EPYC).", "r²SCAN single point, at the higher cutoff and on the finer mesh, in our DFT code, 2 runs (129 atoms): 462 to 506 s each on 16 vCPUs (AMD EPYC)."]}